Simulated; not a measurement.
{"formula": "K2TlUTe4", "space_group": "P2/m", "property": "plasma frequency and Fermi velocity", "method": {"name": "r²SCAN+rVV10", "program": "The DFT code and BoltzTraP2 26.3.1", "known_error": "In our tests on 28 metals, its plasma frequencies missed the measured ones by 13% in the median and were mostly too high, most of all in the magnets Fe and FeSn, at 1.7 and 2.6 times the measured."}, "notes": ["BoltzTraP2 interpolated the bands from 276 irreducible k-points. The sums over the Fermi surface are at 300 K, without spin–orbit coupling. The plasma frequency is Drude's, unscreened. All electrons are taken to have one mean free path λ, which isn't calculated. Correlations that make electrons heavier are left out.", "In reality an actinide's 5f bands are much changed by spin–orbit coupling and by correlation, which are left out, so these figures are only a rough guide wherever those bands reach the Fermi level.", "These are the figures of the magnetic order that is given, and can change much with that order.", "The remaining notes are on the crystal's structure and ground state.", "A partly filled 5f shell has several states in r²SCAN, and a calculation can end in one that is up to 0.1 eV per atom above the lowest, with another gap and another ranking of the magnetic orders. In our tests, r²SCAN's volumes for metals with moments on uranium ran from 4% too small to 7% too large.", "DFT can miss strong correlation in the 5f bands of uranium, so the real states at the Fermi level may be quite different.", "r²SCAN+rVV10 can give a metal moments that are too large, or that the real one lacks, and can choose the wrong order."], "caution": "Some of these results are doubtful; see the notes after them.", "structure": {"cell": {"a": 8.387, "b": 4.538, "c": 8.122, "beta": 107.7}, "sites": [["K", "1a", 0, 0, 0], ["K", "1f", 0, 0.5, 0.5], ["Tl", "1e", 0.5, 0.5, 0], ["U", "1g", 0.5, 0, 0.5], ["Te", "2m", 0.2882, 0, 0.7377], ["Te", "2n", 0.2887, 0.5, 0.2805]], "relaxed_in": "r²SCAN+rVV10", "starting_structure": "a calculated one from the Alexandria database"}, "values": {"plasma_frequency_eV": 1.35, "rms_fermi_velocity_1e5_m_per_s": 2.19, "resistivity_times_mean_free_path_1e-16_ohm_m2": 69.3, "lowest_plasma_frequency_eV": 0.14, "highest_plasma_frequency_eV": 1.81, "resistivity_times_mean_free_path_along_best_axis_1e-16_ohm_m2": 38.1, "resistivity_times_mean_free_path_along_worst_axis_1e-16_ohm_m2": null}, "ground_state": {"method": "r²SCAN+rVV10", "program": "dft", "energy_above_hull_meV_per_atom": 49, "magnetic_order": "antiferromagnetic", "kind_of_order_is_decided_in_this_method": false}, "notes_on_the_results": {"notes": ["The plasma frequency is 1.81 eV along c, 1.46 along b and 0.14 normal to the bc plane, with a root mean square of 1.35. On their own k-mesh, these sums have 0.53 states per eV and atom at the Fermi level.", "The resistivity times λ is 38.1 × 10⁻¹⁶ Ω m² along c, 59.4 along b and 4600 normal to the bc plane, with a harmonic mean of 69.3. A product of over 999 isn't given as a value, since it is only rough, and the k-mesh's noise can make it far too low.", "A plasma frequency under 0.2 eV may be mostly the k-mesh's noise.", "The remaining notes are on the crystal's structure and ground state.", "The ground state's moments on uranium are the spins alone, without the orbital moments that spin–orbit coupling brings. The real moments on uranium, and their order, may be quite different, and in many such metals they vanish.", "The magnetic order is undecided, since the lowest states are too close to rank with confidence."]}, "run_times": {"this_property": ["r²SCAN+rVV10 single point with band energies, 5 runs (16 atoms, 160 k-points, spin-polarised): from 3.3 min (bands at 39 k-points) to 11 min (bands at 320 k-points) on 16 vCPUs (Intel Xeon), summing to 38 min.", "BoltzTraP2, band interpolation and Boltzmann transport, 3 runs (16 atoms, 10 bands): from 2 s (39 irreducible k-points) to 4 s (276 irreducible k-points) on 4 vCPUs (AMD EPYC), summing to 9 s.", "Together these used 10 vCPU-hours."]}}